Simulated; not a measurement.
{"formula": "C32H24N2O2", "space_group": "C2", "property": "relaxed structure and formation energy", "method": {"name": "r²SCAN+rVV10", "program": "dft", "known_error": "On molecular and organic crystals with hydrogen in our tests, none with a Hubbard U, it put 14 formation energies 0.1 eV per atom below their measured enthalpies, and made volumes 5% too small, on average. Its competing phases and elements may have used any of our builds. Put on one zero, their energies agreed within 0.13 meV per atom in nine of ten, but about one magnetic run in fifty ended in another state."}, "notes": ["The hull is built from a list of measured and predicted phases of these elements, in the same method. Most of those were relaxed by a learned potential and then loosely by DFT, which in a few left the potential's cell as it was.", "The formation energy leaves out zero-point energy, which matters with so much hydrogen.", "The cohesive energy is relative to free atoms, and not to free molecules.", "An organic compound can lie far above the hull and still keep, since its bonds change only over high barriers.", "The groups are judged by their atoms' distances, and leave out bonds to metals.", "A label such as C1 counts that element's sites, in the structure's order.", "The formation energy is relative to graphite, H₂ molecules, O₂ molecules and N₂ molecules.", "Our list of phases has no other structure of this formula, so none was compared.", "In a crystal of molecules, the gap in r²SCAN+rVV10 was typically 35 to 45% narrower than by G₀W₀ in our tests."], "structure": {"cell": {"a": 20.55, "b": 4.755, "c": 14.272, "beta": 123.76}, "sites": [["C", "4c", 0.0162, 0.011, 0.4629], ["C", "4c", 0.0293, 0.9007, 0.2604], ["C", "4c", 0.0297, 0.1494, 0.6449], ["C", "4c", 0.0701, 0.2805, 0.8191], ["C", "4c", 0.0841, 0.3016, 0.9264], ["C", "4c", 0.0851, 0.359, 0.6747], ["C", "4c", 0.1019, 0.0288, 0.2762], ["C", "4c", 0.1106, 0.4486, 0.7845], ["C", "4c", 0.1285, 0.93, 0.2114], ["C", "4c", 0.1382, 0.5, 0.9983], ["C", "4c", 0.1448, 0.2348, 0.3574], ["C", "4c", 0.1632, 0.6546, 0.8586], ["C", "4c", 0.1763, 0.6775, 0.9642], ["C", "4c", 0.1978, 0.0312, 0.2286], ["C", "4c", 0.2138, 0.3381, 0.3739], ["C", "4c", 0.2407, 0.2357, 0.31], ["H", "4c", 0.0055, 0.7982, 0.8218], ["H", "4c", 0.0454, 0.7414, 0.3246], ["H", "4c", 0.0545, 0.1677, 0.953], ["H", "4c", 0.1025, 0.4421, 0.6213], ["H", "4c", 0.0949, 0.7694, 0.1483], ["H", "4c", 0.1249, 0.3131, 0.4088], ["H", "4c", 0.152, 0.5175, 0.0832], ["H", "4c", 0.1931, 0.7927, 0.8337], ["H", "4c", 0.2174, 0.8334, 0.0222], ["H", "4c", 0.205, 0.816, 0.6751], ["H", "4c", 0.2183, 0.9511, 0.1782], ["H", "4c", 0.2469, 0.4978, 0.4373], ["O", "4c", 0.0758, 0.8728, 0.4968], ["N", "4c", 0.0204, 0.1052, 0.7327]], "relaxed_in": "r²SCAN+rVV10", "before_relaxation": {"source": "a measured one from the Crystallography Open Database", "space_group": "C2", "cell": {"a": 21.139, "b": 5.029, "c": 14.214, "beta": 124.92}, "sites": [["C", "4c", 0.0153, 0, 0.4625], ["C", "4c", 0.0279, 0.9223, 0.2577], ["C", "4c", 0.0293, 0.1426, 0.6453], ["C", "4c", 0.0693, 0.2882, 0.8191], ["C", "4c", 0.0831, 0.3214, 0.9268], ["C", "4c", 0.0826, 0.3405, 0.6734], ["C", "4c", 0.1, 0.0426, 0.278], ["C", "4c", 0.108, 0.4359, 0.783], ["C", "4c", 0.1294, 0.9438, 0.2215], ["C", "4c", 0.1357, 0.5149, 0.996], ["C", "4c", 0.1396, 0.2426, 0.3555], ["C", "4c", 0.1603, 0.6347, 0.8563], ["C", "4c", 0.1728, 0.6711, 0.96], ["C", "4c", 0.1973, 0.038, 0.2418], ["C", "4c", 0.2086, 0.3378, 0.3761], ["C", "4c", 0.2368, 0.2302, 0.3191], ["H", "4c", 0.0014, 0.8478, 0.8171], ["H", "4c", 0.0426, 0.7864, 0.3129], ["H", "4c", 0.0576, 0.2158, 0.9511], ["H", "4c", 0.099, 0.4021, 0.6274], ["H", "4c", 0.1028, 0.8048, 0.1673], ["H", "4c", 0.1201, 0.3168, 0.3955], ["H", "4c", 0.147, 0.5438, 0.0701], ["H", "4c", 0.1866, 0.7395, 0.8336], ["H", "4c", 0.2072, 0.8059, 0.009], ["H", "4c", 0.2158, 0.7908, 0.6657], ["H", "4c", 0.2158, 0.967, 0.2002], ["H", "4c", 0.2358, 0.4767, 0.4294], ["O", "4c", 0.0723, 0.8645, 0.4954], ["N", "4c", 0.0204, 0.1125, 0.7335]]}}, "values": {"formation_energy_eV_per_atom": -0.037, "energy_above_hull_meV_per_atom": 196, "cohesive_energy_eV_per_atom": 5.34, "band_gap_eV": 2.27, "gap_is_direct": true, "least_direct_gap_eV": 2.27, "density_g_per_cm3": 1.34, "volume_Å3_per_atom": 9.66, "magnetic_order": "none", "covalent_groups_of_non_metals_per_formula_unit": {"C32H24N2O2": 1}, "dimensions_of_bonding": 0, "is_polar": true, "nearest_neighbours_Å": {"C–H": 1.08, "C–O": 1.23, "C–N": 1.36, "C–C": 1.38}, "neighbours": {"C1": "1 O at 1.23 Å and 2 C at 1.44 and 1.53 Å", "C2": "2 H at 1.09 Å (108° apart), 1 N at 1.45 Å and 1 C at 1.51 Å (N–C–C 113°)", "C3 and C4": "1 N at 1.36 to 1.39 Å and 2 C at 1.39 to 1.44 Å", "C5, C6, C9, C10, C11, C12, C13, C14, C15 and C16": "1 H at 1.08 to 1.09 Å and 2 C at 1.38 to 1.41 Å (C–C–C 107 to 122°)", "C7 and C8": "3 C at 1.39 to 1.51 Å", "H1, H2, H3, H4, H5, H6, H7, H8, H9, H10, H11 and H12": "1 C at 1.08 to 1.09 Å", "O": "1 C at 1.23 Å", "N": "3 C (1 at 1.36, 1 at 1.39 and 1 at 1.45 Å)"}, "lowest_mixture_of_other_formulas": [{"formula": "C", "share_of_atoms": 0.475}, {"formula": "CH4", "space_group": "I-43m", "share_of_atoms": 0.292, "formation_energy_eV_per_atom": -0.258, "structure_is_from": "the Materials Project"}, {"formula": "NH3·H2O", "space_group": "Pbca", "share_of_atoms": 0.233, "formation_energy_eV_per_atom": -0.675}], "energy_above_that_mixture_meV_per_atom": 196}, "measured": ["Measured at 100 K: a = 21.139 Å, b = 5.029 Å, c = 14.214 Å and β = 124.92° (Journal of Organic Chemistry, 2007; COD 4022926). The relaxed volume is 6.4% smaller. In the measured cell, the relaxed fractional coordinates put every atom but H within 0.20 Å of its measured place, and every H within 0.36 Å. A measured place of H is often rough, above all where it was found with X-rays, which hardly see H and put it too near the atom that it is bonded to."], "notes_on_the_results": {"notes": ["DFT reaches this structure both by itself and after a learned potential has taken the relaxation's first steps. No distortion of lower symmetry was looked for, except any that an order of spins or orbitals brings, so the crystal may be unstable against one.", "Its volume ends 6% smaller than in the measured structure from which it began. The calculation leaves out thermal and zero-point expansion.", "The strongest bonds, judged by their lengths, form separate C₃₂H₂₄O₂N₂ groups, and the shortest contact between those is H–H at 2.21 Å. Between atoms other than H it is C–N at 3.25 Å.", "No moments survive from a start with parallel spins.", "The band gap is direct, at the zone-boundary point k = (1, 0, 0). Here k is in the reciprocal axes of the conventional cell."]}, "run_times": {"relaxation_and_ground_state": ["The learned potential PET-MAD, first guess at the structure, which DFT may not use (60 atoms): 35 s on 4 vCPUs (AMD EPYC).", "r²SCAN+rVV10 single point, 2 runs (60 atoms, 24 k-points, spin-polarised): 19 to 20 s each on 16 vCPUs (AMD EPYC).", "r²SCAN+rVV10 relaxation, 4 runs (60 atoms): from 15 s (24 k-points, 2 steps) to 40 s (24 k-points, 14 steps) on 16 vCPUs (AMD EPYC), summing to 1.8 min.", "r²SCAN+rVV10 single point with band energies, 2 runs (60 atoms, 24 k-points): 15 s (bands at 12 k-points) and 19 s (bands at 35 k-points) on 16 vCPUs (AMD EPYC).", "Together these used 51 vCPU-minutes."]}}